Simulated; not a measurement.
{"conductor": "Ni (fcc)", "space_group": "Fm-3m (225)", "shape": "a free-standing wire along [111]", "atoms_in_the_bare_cut's_repeat": "Ni10", "nominal_diameter_nm_at_PBEsol's_lattice": 0.47, "series": ["The wires of Ni (fcc) along [111]"], "about": "The ballistic conductance counts the channels that are open along the current, with the atoms at rest. It's the most that this perfect periodic structure could pass, with ideal contacts, and isn't a resistivity: a real line conducts far less once it's longer than a mean free path, and roughness can scatter its surface's states most.", "method": "Plane-wave PAW DFT in VASP, in PBEsol, r²SCAN and RPBE, at 450 eV, with the datasets Ni, about 11 Å of vacuum and no dipole correction. The structure is PBEsol's, and in r²SCAN and RPBE it's scaled evenly to that method's own bulk volume, without being relaxed again. The self-consistent run, which gives the work function, has a Gaussian smearing of 0.06 eV, and k-points that span 60 Å or more. In its fixed potential we took the bands and their slopes at 44 k-points in PBEsol, on a mesh that is 4 times as fine near the Fermi level. Our own script then continued each level linearly across its cell of that mesh, found the chemical potential at 300 K, and averaged the number of open channels over the electrons' energies. The bulk's values are calculated likewise, along the same direction. The nominal diameter and cross-section are those of a cylinder that holds the conductor's atoms at the bulk's mean volume for an atom. The excess energy is at 0 K, over as much of the bulk crystal as its atoms make. 1 fΩ m² is 10⁻¹⁵ Ω m², and one quantum is 77.5 µS.", "structure_found_by": "Of the round cuts of about this diameter through the crystal, we took the one that breaks the fewest bonds for its girth, by a count of bonds and not by DFT. It keeps PBEsol's bulk lattice along its axis, in the shortest repeat. PBEsol relaxed all its atoms, both as cut and from a shaken start with no symmetry. The shaken one ended no lower, to within 5 meV, so PBEsol then relaxed the other. Longer repeats and other packings weren't searched, so it needn't be the lowest form, and a real wire might reconstruct or break up. PBEsol's relaxation has 0.1 eV of smearing, and k-points that span 80 Å or more. With those it also tried a start with parallel moments and one with mixed signs, and larger moments where a start didn't settle. As in the bulk, it was relaxed with moments, and the lowest state was kept. The other methods start from its moments. Each method's final run also started from larger moments, whose state is taken, with no further relaxation, if it's over 3 meV lower. PBEsol was also searched again with its final run's settings, from parallel and mixed moments, and the lowest settled state is taken if it's over 3 meV lower, in that method alone and with no further relaxation. Another magnetic order may be lower still.", "tests": "Our sums gave free electrons' exact conductance within 1% in one, two and three dimensions, but they can miscount at a node or a small gap, usually upwards, unless the mesh there is very fine. Several metals' bulk conductances are within about 1% of those that a second code, our DFT code, gave by another method, and CoSi's and CuAl2's within 3%. A finer mesh moved most tested bulks' by at most about 1%. In six wires, of Cu, Ru, Mo, NiAl, CoSi and NbAs, a cutoff of 600 eV, 5 Å more vacuum or denser k-points in the self-consistent run moved r²SCAN's conductance by at most 1.3%, its excess energy by 0.2% and its work function by 0.09 eV (2%). Two other settings matter more. ", "lab_check": "The conductance hasn't been checked against measurements. The work functions missed our check, on 24 clean faces of ten elements, in films of 1.5 nm or more, against Derry, Kern and Worth's recommended values (as arXiv:1902.07811 quotes them). On average r²SCAN's were 0.28 eV (5.9%) off, PBEsol's 0.20 eV (4.2%) and RPBE's 0.41 eV (8.7%), mostly too low, where our mark was 5%. Their changes between faces were 38 to 43% off, against a mark of 35%, though about 89% had the right sign.", "doubts": ["Some of these results are doubtful; see the notes after them."], "results": {"PBEsol": {"ballistic_conductance_along": {"[111]": {"in_quanta_of_2e2_over_h": 2.71, "per_area_of_the_cross_section_per_fOhm_m2": 1.21, "the_bulk's_per_fOhm_m2": 1.82, "over_the_bulk's": 0.667, "quanta_with_the_chemical_potential_shifted_by_eV": {"-0.2": 2.53, "-0.1": 2.44, "+0.1": 3.71, "+0.2": 4.04}, "percent_in_the_up_spin": 36, "conductivity_over_the_bulk's_if_all_states_had_one_lifetime": 0.545}}, "density_of_states_at_the_chemical_potential_per_eV_and_atom_of_the_conductor": 1.58, "the_bulk's_density_of_states": 1.67, "work_function_eV": 4.53, "excess_energy_eV_per_atom": 1.585, "excess_energy_per_nominal_surface_J_m2": 2.87, "moments_in_the_atoms'_spheres_muB": {"least": 0.76, "most": 0.84, "sum": 8.06}}, "r²SCAN": {"lengths_scaled_by": 1.0049, "ballistic_conductance_along": {"[111]": {"in_quanta_of_2e2_over_h": 2.1, "per_area_of_the_cross_section_per_fOhm_m2": 0.932, "the_bulk's_per_fOhm_m2": 1.61, "over_the_bulk's": 0.58, "quanta_with_the_chemical_potential_shifted_by_eV": {"-0.2": 2.43, "-0.1": 1.88, "+0.1": 3.47, "+0.2": 4.18}, "percent_in_the_up_spin": 71, "conductivity_over_the_bulk's_if_all_states_had_one_lifetime": 0.894}}, "density_of_states_at_the_chemical_potential_per_eV_and_atom_of_the_conductor": 0.439, "the_bulk's_density_of_states": 1.2, "work_function_eV": 4.17, "excess_energy_eV_per_atom": 1.472, "excess_energy_per_nominal_surface_J_m2": 2.64, "moments_in_the_atoms'_spheres_muB": {"least": 0.84, "most": 0.99, "sum": 9.1}}, "RPBE": {"lengths_scaled_by": 1.026, "ballistic_conductance_along": {"[111]": {"in_quanta_of_2e2_over_h": 2.42, "per_area_of_the_cross_section_per_fOhm_m2": 1.03, "the_bulk's_per_fOhm_m2": 1.66, "over_the_bulk's": 0.62, "quanta_with_the_chemical_potential_shifted_by_eV": {"-0.2": 2.37, "-0.1": 2.49, "+0.1": 3.91, "+0.2": 3.69}, "percent_in_the_up_spin": 41, "conductivity_over_the_bulk's_if_all_states_had_one_lifetime": 0.562}}, "density_of_states_at_the_chemical_potential_per_eV_and_atom_of_the_conductor": 1.36, "the_bulk's_density_of_states": 1.73, "work_function_eV": 4.21, "excess_energy_eV_per_atom": 1.214, "excess_energy_per_nominal_surface_J_m2": 2.09, "moments_in_the_atoms'_spheres_muB": {"least": 0.77, "most": 0.86, "sum": 8.18}}}, "agreement_on_the_conductance_per_area": {"[111]": {"range_across_methods_as_percent_of_their_mean": 27, "it_is": "below the bulk's in every method"}}, "inside_the_wire": {"about": "In PBEsol. The shares of the conductance along [111] weigh each state by its projections on the atoms' spheres, which favour d orbitals.", "a_bond_joins_atoms_of_the_ideal_cut_within_A": 2.94, "percent_of_the_bulk's_bonds_lost": 50, "mean_change_in_a_bond's_length_percent": -2.8, "widest_distance_across_between_nuclei_A": 3.9, "percent_of_atoms_that_lost_a_bond": 100, "percent_of_the_conductance_on_those": 100}, "structure_in_PBEsol": {"repeat_A": [[5.9958, 0.0, 0.0]], "currents'_directions": {"[111]": [1.0, 0.0, 0.0]}, "atoms_A": [["Ni", 1.752, 4.365, 5.604], ["Ni", 4.244, 3.235, 7.559], ["Ni", 0.0, 2.812, 6.011], ["Ni", 0.0, 4.788, 7.153], ["Ni", 3.799, 3.256, 5.256], ["Ni", 2.197, 2.38, 6.773], ["Ni", 3.799, 5.22, 6.391], ["Ni", 2.197, 4.344, 7.907], ["Ni", -0.426, 4.787, 4.873], ["Ni", 0.426, 2.813, 8.291]], "their_moments_muB": [0.79, 0.79, 0.8, 0.8, 0.84, 0.84, 0.84, 0.84, 0.76, 0.76]}, "notes_on_the_results": {"doubts": ["A start with moments didn't settle or gave no result, so a lower magnetic state may be missed.", "In r²SCAN and RPBE the conductance changes by over half within 0.1 eV of the chemical potential, so a small error in the levels would move it much."]}, "run_times": ["PBEsol relaxation of a bulk crystal, in VASP, 2 runs (1 atoms): 11 to 24 s each on 16 vCPUs (AMD EPYC, Intel Xeon).", "PBEsol bands of a bulk crystal, in VASP (1 atoms): 44 s on 16 vCPUs (AMD EPYC).", "r²SCAN relaxation of a bulk crystal, in VASP, 2 runs (1 atoms): 54 to 55 s each on 16 vCPUs (AMD EPYC, Intel Xeon).", "r²SCAN bands of a bulk crystal, in VASP (1 atoms): 229 s on 16 vCPUs (AMD EPYC).", "RPBE relaxation of a bulk crystal, in VASP, 2 runs (1 atoms): 16 to 18 s each on 16 vCPUs (AMD EPYC, Intel Xeon).", "RPBE bands of a bulk crystal, in VASP (1 atoms): 101 s on 16 vCPUs (AMD EPYC).", "PBEsol relaxation of a wire, in VASP, 3 runs (10 atoms): 192 to 829 s each on 16 vCPUs (AMD EPYC).", "PBEsol single point of a wire, in VASP, 6 runs (10 atoms): 132 to 729 s each on 16 vCPUs (AMD EPYC, Intel Xeon).", "PBEsol bands of a wire, in VASP (10 atoms): 671 s on 16 vCPUs (Intel Xeon).", "PBEsol single point of a bulk crystal, in VASP (1 atoms): 107 s on 16 vCPUs (AMD EPYC).", "r²SCAN bands of a wire, in VASP (10 atoms): 1,032 s on 32 vCPUs (Intel Xeon).", "r²SCAN single point of a wire, in VASP (10 atoms): 249 s on 32 vCPUs (AMD EPYC).", "r²SCAN single point of a bulk crystal, in VASP (1 atoms): 84 s on 16 vCPUs (Intel Xeon).", "RPBE bands of a wire, in VASP (10 atoms): 435 s on 32 vCPUs (AMD EPYC).", "RPBE single point of a wire, in VASP (10 atoms): 112 s on 32 vCPUs (AMD EPYC).", "RPBE single point of a bulk crystal, in VASP (1 atoms): 52 s on 16 vCPUs (Intel Xeon)."]}